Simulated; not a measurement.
{"material": "amorphous C₆₀B₄₀ at 2.356 g/cm³", "family": "covalent amorphous films", "design": {"base": "C", "second": "B", "second_percent": 40, "third": null, "third_percent": 0, "fourth": null, "fourth_percent": 0, "packing": 78}, "nominal_atomic_percent": {"B": 40.0, "C": 60.0}, "method": "One cell of this glass, which learned potentials quenched from the melt and DFT then relaxed. One cell's values scatter about the glass's. Springs hindered gas molecules from forming while it was hot, and where there is Si they also hinder any O from bonding to C or H. The density is an input. So fast a quench leaves far more dangling bonds than a real film has, and the composition may really crystallise or unmix. VASP then calculated the cells in r²SCAN+rVV10 at one k-point, without spin. A cell counts as relaxed if no force is over 0.15 eV/Å. A learned potential proposes how the ions follow a strain or a field, and directions in which it slides are pinned. That can leave one cell's modulus a fifth too high. The moduli are Voigt's averages, an upper bound. Neighbours are counted within 0.4 Å of the sum of their covalent radii but not across four-membered rings, and their means are over the atoms other than hydrogen. The mean bond length averages each kind of bond's median, and leaves out bonds to hydrogen. The formation energy is from the elements' crystals and molecules, whose runs had their own cutoff and k-meshes, with no correction. The electrons' responses are plain r²SCAN's. The spectrum is of independent electrons on a finer mesh, with the empty bands raised by HSE06's shift. The index is at 633 nm, from ε∞ in a finite field, with that spectrum's dispersion. A defect's absorption can pull a cell's index below √ε∞.", "check_against_measurements": {"summary": "Against measurements on deposited films, at their measured densities, this method's mean error, and its root-mean-square error in a change, were: Young's modulus 15% high and 31% (9 cases, and 4 with no value); index 31% high and 76% (10 cases, and 7 with no value); dielectric constant κ 4% low and 23% (13 cases, and 1 with no value). Over amorphous materials of all sorts, they were 1% high and 2% for 50 bond lengths, and 1% high and 13% for 53 coordination numbers. The index did no better than predicting no change. No formation energy or thermal conductivity was compared.", "properties": {"Young's modulus": {"bar": "missed, with an error in a change of 31%, against a bar of 22% and 143% for predicting no change", "least_change_taken_as_resolved": "37%"}, "dielectric constant κ": {"bar": "missed, with an error in a change of 23%, against a bar of 15% and 40% for predicting no change", "least_change_taken_as_resolved": "27%"}, "mean bond length": {"bar": "missed, with an error in a change of 2.7% among films, against a bar of 2% and 22% for predicting no change", "least_change_taken_as_resolved": "4%"}, "mean coordination number": {"bar": "missed, with an error in a change of 13% (15% among films), against a bar of 10% and 69% for predicting no change", "least_change_taken_as_resolved": "17%"}}, "failed": {"refractive index": "an error in a change of 76%, against a bar of 3.5% and 18% for predicting no change"}}, "atoms_in_the_cell": {"B": 40, "C": 60}, "density_g_per_cm3": 2.356, "youngs_modulus_gpa": 259.77, "mean_coordination": 3.72, "mean_bond_length_angstrom": 1.594, "formation_energy_ev_per_atom": 0.427, "pressure_gpa": -4.412, "bulk_modulus_gpa": 184.674, "shear_modulus_gpa": 102.63, "hse06_gap_between_levels_at_gamma_ev": 0.594, "failures": ["It gave no response to a field. Its gap in r²SCAN is under 0.25 eV, which is too narrow for a finite field."], "structure_from_the_learned_potential": {"cubic_cell_side_angstrom": 9.332, "positions_angstrom": {"B": [[0.545, 9.19, 6.942], [0.958, 2.1, 8.854], [1.024, 4.011, 7.287], [2.792, 7.77, 1.064], [3.034, 5.932, 0.728], [4.492, 4.478, 6.636], [4.71, 7.985, 2.102], [6.43, 4.28, 8.507], [4.788, 8.476, 6.412], [2.632, 6.48, 2.483], [8.958, 4.043, 3.739], [7.689, 2.397, 5.249], [8.703, 7.061, 5.228], [1.639, 6.675, 7.863], [9.052, 4.643, 8.506], [8.188, 5.16, 1.138], [6.424, 0.795, 7.074], [6.575, 6.204, 8.436], [5.855, 8.592, 0.055], [5.541, 3.433, 3.954], [5.631, 2.802, 1.301], [0.29, 9.123, 3.976], [0.323, 8.455, 1.486], [4.055, 1.05, 1.181], [6.518, 3.482, 6.489], [0.931, 2.126, 5.415], [5.508, 1.232, 3.608], [1.912, 1.005, 1.563], [2.719, 2.563, 6.922], [4.519, 1.91, 5.817], [2.389, 0.263, 7.035], [1.384, 0.314, 8.627], [2.121, 7.648, 5.684], [2.124, 4.299, 4.751], [8.54, 2.034, 7.646], [2.744, 9.081, 3.408], [6.619, 6.2, 6.426], [9.221, 2.597, 1.732], [8.046, 0.15, 9.097], [7.288, 7.873, 7.216]], "C": [[1.754, 8.929, 4.659], [2.87, 4.012, 2.19], [5.504, 7.01, 0.1], [8.233, 6.475, 1.923], [5.057, 5.318, 2.139], [4.242, 2.952, 7.021], [0.019, 3.193, 8.114], [4.533, 2.284, 4.27], [1.692, 3.352, 6.034], [7.846, 5.781, 5.467], [0.954, 5.023, 3.822], [0.837, 7.51, 6.843], [3.645, 5.265, 2.068], [6.711, 3.635, 4.942], [9.093, 2.386, 4.371], [2.891, 6.3, 5.441], [1.659, 8.911, 0.719], [5.265, 0.567, 6.003], [6.035, 7.563, 5.943], [6.952, 1.927, 2.208], [3.109, 7.322, 8.039], [3.326, 8.263, 6.93], [8.998, 1.193, 3.513], [5.645, 1.233, 2.054], [5.252, 9.279, 1.331], [5.702, 3.982, 2.446], [8.753, 7.81, 3.815], [2.499, 1.516, 8.186], [7.024, 3.357, 2.254], [5.862, 4.976, 7.192], [9.237, 0.721, 8.212], [6.38, 8.242, 4.659], [3.694, 1.653, 9.048], [7.644, 5.157, 9.007], [3.3, 7.857, 2.641], [2.078, 3.682, 1.056], [8.471, 0.118, 1.27], [4.621, 2.527, 8.417], [3.299, 2.234, 3.451], [7.282, 7.75, 3.575], [1.463, 0.651, 5.749], [2.683, 3.484, 3.492], [0.06, 7.102, 2.564], [8.271, 1.231, 2.184], [7.291, 2.083, 6.753], [5.643, 6.679, 1.784], [8.385, 3.866, 2.068], [2.057, 4.825, 0.185], [8.783, 7.866, 6.575], [7.009, 6.993, 2.39], [1.193, 6.119, 3.012], [6.784, 9.098, 8.244], [3.902, 6.948, 9.179], [3.034, 1.088, 2.6], [5.882, 0.213, 4.669], [7.787, 4.65, 4.717], [1.245, 5.244, 8.347], [1.253, 2.39, 1.055], [5.625, 3.151, 9.15], [3.537, 5.241, 5.641]]}}, "structure_relaxed_by_dft": {"cubic_cell_side_angstrom": 9.332, "positions_angstrom": {"B": [[0.562, 9.234, 6.947], [0.983, 2.091, 8.821], [1.048, 4.025, 7.258], [2.745, 7.753, 1.073], [2.982, 5.968, 0.742], [4.495, 4.449, 6.614], [4.73, 7.988, 2.09], [6.41, 4.301, 8.535], [4.788, 8.479, 6.406], [2.612, 6.516, 2.491], [8.949, 4.074, 3.758], [7.713, 2.436, 5.302], [8.675, 7.028, 5.19], [1.627, 6.738, 7.91], [9.065, 4.643, 8.509], [8.176, 5.147, 1.167], [6.446, 0.823, 7.105], [6.641, 6.263, 8.445], [5.86, 8.588, 0.052], [5.519, 3.378, 3.976], [5.53, 2.818, 1.331], [0.31, 9.167, 3.996], [0.313, 8.447, 1.485], [4.09, 1.065, 1.178], [6.543, 3.531, 6.508], [0.951, 2.128, 5.38], [5.436, 1.177, 3.617], [1.92, 1.038, 1.523], [2.718, 2.575, 6.935], [4.529, 1.9, 5.828], [2.353, 0.205, 7.061], [1.378, 0.304, 8.622], [2.148, 7.634, 5.696], [2.21, 4.325, 4.739], [8.567, 2.063, 7.676], [2.79, 9.091, 3.379], [6.594, 6.163, 6.374], [9.251, 2.607, 1.711], [8.055, 0.132, 9.073], [7.258, 7.752, 7.274]], "C": [[1.811, 8.905, 4.64], [2.822, 4.044, 2.156], [5.491, 7.016, 0.104], [8.222, 6.463, 1.943], [5.041, 5.315, 2.132], [4.238, 2.943, 7.013], [0.056, 3.218, 8.115], [4.478, 2.246, 4.29], [1.709, 3.356, 6.014], [7.83, 5.762, 5.446], [0.954, 5.023, 3.861], [0.806, 7.539, 6.902], [3.639, 5.263, 2.051], [6.686, 3.617, 4.948], [9.081, 2.395, 4.388], [2.896, 6.289, 5.469], [1.638, 8.905, 0.738], [5.289, 0.578, 6.036], [6.013, 7.545, 5.932], [6.976, 1.941, 2.137], [3.106, 7.348, 8.087], [3.345, 8.248, 6.94], [9.006, 1.201, 3.487], [5.645, 1.237, 2.07], [5.296, 9.279, 1.337], [5.679, 3.963, 2.467], [8.736, 7.84, 3.805], [2.496, 1.502, 8.158], [7.038, 3.35, 2.244], [5.879, 4.947, 7.164], [9.22, 0.722, 8.197], [6.39, 8.258, 4.667], [3.727, 1.627, 9.032], [7.649, 5.15, 9.032], [3.324, 7.862, 2.633], [2.081, 3.692, 0.997], [8.457, 0.094, 1.25], [4.619, 2.523, 8.409], [3.261, 2.247, 3.443], [7.271, 7.775, 3.556], [1.396, 0.638, 5.717], [2.733, 3.525, 3.459], [0.044, 7.08, 2.594], [8.298, 1.226, 2.148], [7.307, 2.134, 6.817], [5.634, 6.669, 1.791], [8.421, 3.868, 2.103], [2.058, 4.828, 0.15], [8.761, 7.712, 6.58], [7.002, 6.988, 2.391], [1.194, 6.136, 3.064], [6.797, 9.069, 8.228], [3.912, 6.93, 9.176], [3.023, 1.091, 2.562], [5.92, 0.224, 4.674], [7.771, 4.632, 4.695], [1.245, 5.283, 8.306], [1.255, 2.397, 1.018], [5.571, 3.185, 9.18], [3.544, 5.223, 5.645]]}}, "run_times": ["melt and quenches on learned NEPs in LAMMPS, and an anneal on PET-MAD-S 1.6, 6 runs (100 atoms): 3,698 to 3,857 s each on 4 vCPUs (Intel Xeon).", "r²SCAN+rVV10 relaxation in VASP, 6 runs (100 atoms): 366 to 933 s each on 16 vCPUs (AMD EPYC, Intel Xeon).", "r²SCAN response to a field in VASP, with no result, 3 runs: 40 to 46 s each on 16 vCPUs (AMD EPYC, Intel Xeon).", "r²SCAN+rVV10 elastic constants in VASP, 6 runs (100 atoms): 555 to 897 s each on 16 vCPUs (AMD EPYC, Intel Xeon).", "HSE06 levels in VASP, 4 runs (100 atoms): 44 to 60 s each on 16 vCPUs (AMD EPYC, Intel Xeon).", "r²SCAN optical spectrum in VASP, 4 runs (100 atoms): 258 to 269 s each on 16 vCPUs (AMD EPYC, Intel Xeon).", "r²SCAN response to a field in VASP (100 atoms): 1,010 s on 16 vCPUs (AMD EPYC).", "r²SCAN+rVV10 force constants in VASP (100 atoms): 598 s on 16 vCPUs (AMD EPYC)."]}